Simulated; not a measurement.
{"formula": "HoIrSn", "space_group": "P-62m", "property": "relaxed structure and formation energy", "method": {"name": "r²SCAN", "program": "our DFT code", "known_error": "On compounds of trivalent lanthanides with 4f in the core in our tests, it missed measured volumes by 1.5% and five formation enthalpies by 0.1 eV per atom on average. Its competing phases and elements may have used one too. Put on one zero, their energies agreed within 0.13 meV per atom in nine of ten, but about one magnetic run in fifty ended in another state."}, "notes": ["A learned potential took the relaxation's first steps, and DFT finished it. No distortion of lower symmetry was looked for, except any that an order of spins or orbitals brings, so the crystal may be unstable against one.", "The values with spin–orbit coupling rest on a further run, with no atom moved. All the others leave it out. The coupling's change in the states at the Fermi level is from a coarse mesh of k-points, which in our tests left it up to 0.06 per eV per atom off.", "The hull is built from a list of measured and predicted phases of these elements, in the same method. Most of those were relaxed by a learned potential and then loosely by DFT, which in a few left the potential's cell as it was.", "The states at the Fermi level are averaged over about 0.1 eV.", "A label such as Ir1 counts that element's sites, in the structure's order.", "The formation energy is relative to hcp Ho (taken without spin, though weak 5d moments would lower it by about 20 meV per atom), fcc Ir and grey Sn.", "Ho is calculated as trivalent, with its 4f electrons held in the core, so their moment and levels are left out. Its PAW file is pslibrary's, regenerated with an added f projector that was set by agreement with VASP.", "Holding 4f in the core leaves false steps in formation energy from one lanthanide to the next. The energy above the hull mostly cancels these steps. r²SCAN puts grey tin, the reference for Sn, about 0.1 eV per atom too far below white tin, the metal (against the real difference in Mehl et al., arXiv:2010.07168). So a metal's formation energy can be about 0.1 eV too high for each Sn atom, as our fit to measured intermetallics also finds, with a wide scatter. That changes its energy above the hull only where elemental Sn is a competing phase. A frozen 4f shell overstates the lanthanides' contraction. In our r²SCAN tests against measured cells, insulators' volumes were typically 2% too large with Pr or Nd and 1 to 2% too small with Dy to Tm, against 0.5% too large with Y, La or Lu.", "Its values with spin–orbit coupling are our DFT code's without it, plus the changes that VASP finds in r²SCAN, since our DFT code can't add it with our PAW files that hold 4f electrons in the core."], "caution": "Some of these results are doubtful; see the notes after them.", "values": {"formation_energy_eV_per_atom": -0.941, "energy_above_hull_meV_per_atom": 0, "band_gap_eV": 0.0, "states_at_fermi_level_per_eV_per_atom": 0.62, "unenhanced_sommerfeld_coefficient_mJ_per_K2_per_mol_of_atoms": 1.45, "density_g_per_cm3": 12.7, "volume_Å3_per_atom": 20.74, "magnetic_order_without_4f_moments": "none", "formation_energy_with_spin_orbit_eV_per_atom": -0.945, "band_gap_with_spin_orbit_eV": 0.0, "states_at_fermi_level_with_spin_orbit_per_eV_per_atom": 0.61, "dimensions_of_bonding": 3, "is_polar": false, "nearest_neighbours_Å": {"Ir–Sn": 2.75, "Ho–Ir": 2.98}, "neighbours": {"Ho": "5 Ir (4 at 2.98 and 1 at 3.02 Å) and 6 Sn (2 at 3.15 and 4 at 3.29 Å)", "Ir1": "6 Sn at 2.75 Å and 3 Ho at 3.02 Å", "Ir2": "3 Sn at 2.79 Å and 6 Ho at 2.98 Å", "Sn": "4 Ir (2 at 2.75 and 2 at 2.79 Å), 6 Ho (2 at 3.15 and 4 at 3.29 Å) and 2 Sn at 3.38 Å"}, "shortest_distances_of_other_pairs_Å": {"Ho–Ho": 3.87, "Ir–Ir": 3.87}, "lowest_mixture_of_other_formulas": [{"formula": "Ho3Ir2Sn3", "space_group": "Cmcm", "share_of_atoms": 0.635, "formation_energy_eV_per_atom": -0.887, "structure_is_by_analogy": true}, {"formula": "Ho4Ir7Sn6", "space_group": "Im-3m", "share_of_atoms": 0.27, "formation_energy_eV_per_atom": -0.782, "structure_is_by_analogy": true}, {"formula": "HoIr2", "space_group": "Fd-3m", "share_of_atoms": 0.095, "formation_energy_eV_per_atom": -0.92, "structure_is_from": "the Materials Project"}], "energy_above_that_mixture_meV_per_atom": -79}, "structure": {"cell": {"a": 7.46, "c": 3.874}, "sites": [["Ho", "3f", 0.4052, 0, 0], ["Ir", "1a", 0, 0, 0], ["Ir", "2d", "1/3", "2/3", 0.5], ["Sn", "3g", 0.7388, 0, 0.5]], "relaxed_in": "r²SCAN", "before_relaxation": {"source": "a calculated one from the Materials Project", "space_group": "P-62m", "cell": {"a": 7.488, "c": 3.854}, "sites": [["Ho", "3f", 0.4055, 0, 0], ["Ir", "1a", 0, 0, 0], ["Ir", "2d", "1/3", "2/3", 0.5], ["Sn", "3g", 0.7377, 0, 0.5]]}}, "notes_on_the_results": {"notes": ["Learned potentials relaxed some other structures of this formula and put them higher, and DFT didn't calculate them, so one may still be lower. The nearest is in space group Pnma, and is estimated to lie about 15 meV per atom higher.", "The relaxed crystal is itself among the listed phases, one from the Materials Project, and the Materials Project or the COD lists a sample in its space group.", "No lower state came from starting with parallel or opposed spins."]}, "run_times": {"relaxation_and_ground_state": ["The learned potential PET-OMat, first guess at the structure, which DFT may not use (9 atoms): 14 s on 4 vCPUs (AMD EPYC).", "Our DFT code, r²SCAN single point, 11 runs (9 atoms): from 11 s (225 k-points, light settings) to 32 s (637 k-points) on 4 vCPUs (AMD EPYC), summing to 3.1 min.", "Our DFT code, r²SCAN single point, 3 runs (18 atoms, spin-polarised, light settings): from 28 s (5×5×5 k-mesh) to 40 s (180 k-points) on 16 vCPUs (AMD EPYC), summing to 1.7 min.", "Our DFT code, r²SCAN relaxation (9 atoms, 250 k-points, 5 steps): 31 s on 4 vCPUs (AMD EPYC).", "Our DFT code, r²SCAN relaxation (9 atoms, 637 k-points, 5 steps): 17 s on 16 vCPUs (AMD EPYC).", "Our DFT code, r²SCAN single point with band energies (9 atoms, 270 k-points, bands at 128 k-points): 17 s on 16 vCPUs (AMD EPYC)."]}}